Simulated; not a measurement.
{"formula": "Ac2(CN2)S2", "space_group": "C2/m", "property": "effective masses", "method": {"name": "r²SCAN without spin–orbit coupling or phonons, as the bare bands' conductivity masses, averaged over each edge's carriers at 300 K", "program": "The DFT code and BoltzTraP2 26.3.1", "known_error": "In our tests against HSE06 with spin–orbit coupling, r²SCAN's mean masses were 8% off for the electrons of 12 semiconductors and 13% off for the holes of nine, which were mostly too light."}, "notes": ["A carrier's mass is the harmonic mean over directions.", "The distance to the next band is the least at one k-point, among the states within 0.1 eV of the edge.", "Coordinates of k are in the reciprocal axes of the conventional cell.", "The remaining notes are on the crystal's structure and ground state.", "The gap in r²SCAN is typically 20 to 30% too narrow, by our tests."], "structure": {"cell": {"a": 9.623, "b": 4.473, "c": 7.314, "beta": 97.7}, "sites": [["Ac", "4i", 0.3204, 0, 0.2505], ["C", "2a", 0, 0, 0], ["N", "4i", 0.1158, 0, 0.9464], ["S", "4i", 0.3675, 0, 0.6627]], "relaxed_in": "r²SCAN", "starting_structure": "a calculated one from the Alexandria database"}, "values": {"electron_mass_mₑ": 1.2, "electron_masses_by_direction_mₑ": {"at 7° from the normal to the bc plane": 0.9, "along b": 1.1, "at 7° from c": 2.5}, "electron_density_of_states_mass_mₑ": 3.5, "effective_density_of_conduction_states_at_300_K_per_cm3": 1.6e+20, "conduction_bottom_at": "near k = (0.83, 0.24, 0.22)", "distance_to_the_next_conduction_band_eV": 0.63, "hole_mass_mₑ": 1.3, "hole_masses_by_direction_mₑ": {"at 7° from the normal to the bc plane": 0.7, "along b": 1.8, "at 7° from c": 4.0}, "hole_density_of_states_mass_mₑ": 3.0, "effective_density_of_valence_states_at_300_K_per_cm3": 1.3e+20, "valence_top_at": "near k = (0, 0.35, 0.5)", "distance_to_the_next_valence_band_eV": 0.28}, "ground_state": {"method": "r²SCAN", "program": "dft", "energy_above_hull_meV_per_atom": 0, "magnetic_order": "none"}, "run_times": {"this_property": ["r²SCAN single point with band energies, 2 runs (7 atoms, 64 k-points): 9 s (bands at 2 k-points) and 19 s (bands at 105 k-points) on 4 vCPUs (Intel Xeon).", "r²SCAN single point with band energies, 4 runs (7 atoms, 64 k-points): from 10 s to 17 s (both of those: bands at 320 k-points) on 16 vCPUs (Intel Xeon), summing to 53 s.", "BoltzTraP2, band interpolation and Boltzmann transport (7 atoms, 4 bands, 617 irreducible k-points): 10 s on 4 vCPUs (AMD EPYC).", "Together these used 17 vCPU-minutes."]}}